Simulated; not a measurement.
{"formula": "BaLaZnNbO6", "space_group": "P1", "property": "infrared spectrum", "method": {"name": "r²SCAN, from the harmonic vibrations at Γ and the Born charges", "program": "dft", "known_error": "In our tests of r²SCAN on 200 measured infrared and Raman lines of 41 crystals, half of the frequencies were within 1.6% and nine in ten within 7%, soft ones worst, but no intensity was compared with a measurement."}, "notes": ["By symmetry, the optical modes are 27A, seen in both Raman and infrared spectra.", "Only a few kinds of bond are examined in naming a mode's motion, so it may also stretch others.", "The lines are at their harmonic, transverse frequencies. Stability away from Γ wasn't calculated. Intensities are areas, averaged over directions and for a mole of the formula as it's written. A relative one has the largest as 100. Only the main shares of the kinetic energy are given.", "The remaining notes are on the crystal's structure and ground state.", "In a wide-gap oxide of Ti, V, Nb, Ta, Mo or W, the gap in r²SCAN is typically 0 to 15% below the measured edge of absorption, by our tests."], "caution": "Some of these results are doubtful; see the notes after them.", "structure": {"cell": {"a": 5.718, "b": 5.698, "c": 5.699, "alpha": 90.37, "beta": 119.58, "gamma": 119.59}, "sites": [["Ba", "1a", 0, 0, 0], ["La", "1a", 0.0017, 0.5115, 0.4882], ["Zn", "1a", 0.501, 0.252, 0.7488], ["Nb", "1a", 0.5011, 0.7489, 0.2511], ["O", "1a", 0.0156, 0.5226, 0.0445], ["O", "1a", 0.464, 0.537, 0.5268], ["O", "1a", 0.4663, 0.9262, 0.951], ["O", "1a", 0.5001, 0.4632, 0.0548], ["O", "1a", 0.5777, 0.079, 0.4828], ["O", "1a", 0.9879, 0.955, 0.4862]], "relaxed_in": "r²SCAN", "starting_structure": "a calculated one from the Alexandria database"}, "values": {"infrared_active_lines": 27, "strongest_line_cm-1": 192, "its_intensity_km_per_mol": 1429, "total_intensity_km_per_mol": 11158, "highest_polar_longitudinal_frequency_cm-1": 754, "lines": [{"frequency_cm-1": 88, "symmetry": "A", "relative_intensity": 26, "raman_active": true, "kinetic_energy": "O 75%, La 21%"}, {"frequency_cm-1": 95, "symmetry": "A", "relative_intensity": 5, "raman_active": true, "kinetic_energy": "O 88%"}, {"frequency_cm-1": 113, "symmetry": "A", "relative_intensity": 18, "raman_active": true, "kinetic_energy": "La 70%, Ba 15%"}, {"frequency_cm-1": 127, "symmetry": "A", "relative_intensity": 8, "raman_active": true, "kinetic_energy": "La 52%, O 25%, Ba 20%"}, {"frequency_cm-1": 141, "symmetry": "A", "relative_intensity": 10, "raman_active": true, "kinetic_energy": "Ba 44%, La 36%, O 17%"}, {"frequency_cm-1": 141, "symmetry": "A", "relative_intensity": 13, "raman_active": true, "kinetic_energy": "Ba 57%, Zn 17%"}, {"frequency_cm-1": 144, "symmetry": "A", "relative_intensity": 8, "raman_active": true, "kinetic_energy": "Ba 37%, Zn 27%, La 15%"}, {"frequency_cm-1": 155, "symmetry": "A", "relative_intensity": 8, "raman_active": true, "kinetic_energy": "Zn 51%, Ba 29%"}, {"frequency_cm-1": 172, "symmetry": "A", "relative_intensity": 76, "raman_active": true, "kinetic_energy": "Zn 55%, O 36%", "motion": "stretches Zn–O"}, {"frequency_cm-1": 176, "symmetry": "A", "relative_intensity": 78, "raman_active": true, "kinetic_energy": "Zn 51%, O 36%"}, {"frequency_cm-1": 192, "symmetry": "A", "relative_intensity": 100, "raman_active": true, "kinetic_energy": "O 44%, Zn 40%"}, {"frequency_cm-1": 245, "symmetry": "A", "relative_intensity": 2, "raman_active": true, "kinetic_energy": "O 98%"}, {"frequency_cm-1": 248, "symmetry": "A", "relative_intensity": 4, "raman_active": true, "kinetic_energy": "O 96%"}, {"frequency_cm-1": 251, "symmetry": "A", "relative_intensity": 5, "raman_active": true, "kinetic_energy": "O 95%"}, {"frequency_cm-1": 305, "symmetry": "A", "relative_intensity": 68, "raman_active": true, "kinetic_energy": "Nb 50%, O 44%"}, {"frequency_cm-1": 307, "symmetry": "A", "relative_intensity": 64, "raman_active": true, "kinetic_energy": "Nb 54%, O 42%"}, {"frequency_cm-1": 316, "symmetry": "A", "relative_intensity": 94, "raman_active": true, "kinetic_energy": "Nb 54%, O 41%"}, {"frequency_cm-1": 328, "symmetry": "A", "relative_intensity": 7, "raman_active": true, "kinetic_energy": "O 88%"}, {"frequency_cm-1": 397, "symmetry": "A", "relative_intensity": 0, "raman_active": true, "kinetic_energy": "O 99%"}, {"frequency_cm-1": 408, "symmetry": "A", "relative_intensity": 2, "raman_active": true, "kinetic_energy": "O 100%"}, {"frequency_cm-1": 416, "symmetry": "A", "relative_intensity": 0, "raman_active": true, "kinetic_energy": "O 100%"}, {"frequency_cm-1": 481, "symmetry": "A", "relative_intensity": 0, "raman_active": true, "kinetic_energy": "O 100%", "motion": "stretches Nb–O and Zn–O"}, {"frequency_cm-1": 482, "symmetry": "A", "relative_intensity": 6, "raman_active": true, "kinetic_energy": "O 99%", "motion": "stretches Nb–O and Zn–O"}, {"frequency_cm-1": 522, "symmetry": "A", "relative_intensity": 65, "raman_active": true, "kinetic_energy": "O 94%", "motion": "stretches Nb–O and Zn–O"}, {"frequency_cm-1": 534, "symmetry": "A", "relative_intensity": 59, "raman_active": true, "kinetic_energy": "O 94%", "motion": "stretches Nb–O and Zn–O"}, {"frequency_cm-1": 552, "symmetry": "A", "relative_intensity": 51, "raman_active": true, "kinetic_energy": "O 96%", "motion": "stretches Nb–O and Zn–O"}, {"frequency_cm-1": 752, "symmetry": "A", "relative_intensity": 1, "raman_active": true, "kinetic_energy": "O 100%", "motion": "stretches Nb–O and Zn–O"}]}, "ground_state": {"method": "r²SCAN", "program": "dft", "energy_above_hull_meV_per_atom": 42, "magnetic_order": "none"}, "notes_on_the_results": {"notes": ["The second strongest line, at 316 cm⁻¹, is 94% as strong as the strongest, so a small error could make them change places.", "The Born charges, as means over directions and each element's atoms, are 2.74 for Ba, 4.34 for La, 2.91 for Zn, 6.35 for Nb and −2.72 for O. A line's dipole needn't follow from the mean Born charges, since their principal values run from −4.04 to −1.87 for O."]}, "run_times": {"this_property": ["r²SCAN DFPT Γ-point phonons, permittivity and Born charges with their ground state (10 atoms, 4×4×4 k-mesh, further k-points of its own for the field's response): 39 s on 16 vCPUs (Intel Xeon)."]}}